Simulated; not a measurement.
{"formula": "MoO(P2O7)", "space_group": "Pnma", "property": "Bader charges", "method": {"name": "r²SCAN, with Bader's analysis of the density", "program": "our DFT code", "known_error": "In our tests on over 100 crystals, our DFT code's and VASP's mean charges of an element differed by 0.01 e in the median, and by about 0.3 e at most, in perchlorates, where our DFT code's match a calculation with all the electrons."}, "notes": ["Sites are numbered by element in the order of the structure's list, and are given only where an element's atoms differ by 0.05 e or more.", "A Bader charge is not an oxidation state: in a salt it's usually smaller, and in an alloy it also counts how the atoms share the space.", "Our own script averages the atoms' charges, and gives any maximum of the density on a bond between two like atoms of a non-metal or metalloid to those atoms.", "The remaining notes are on the crystal's structure and ground state.", "The gap in r²SCAN is typically 20 to 30% too narrow, by our tests."], "values": {"mean_charges_e": {"Mo": 2.95, "P": 3.9, "O": -1.34}, "charges_of_unlike_sites_e": {"P1": 3.93, "P2": 3.87, "O1": -1.47, "O2": -1.5, "O3": -1.6, "O4": -0.68, "O5": -1.41, "O6": -1.34}, "mean_basin_volumes_Å3": {"Mo": 8.7, "P": 2.8, "O": 15.3}}, "structure": {"cell": {"a": 10.708, "b": 5.213, "c": 9.882}, "sites": [["Mo", "4c", 0.1951, 0.25, 0.1257], ["P", "4c", 0.0025, 0.25, 0.8232], ["P", "4c", 0.1288, 0.25, 0.5447], ["O", "4c", 0.0241, 0.25, 0.4512], ["O", "4c", 0.075, 0.25, 0.9517], ["O", "4c", 0.0992, 0.25, 0.7033], ["O", "4c", 0.2863, 0.25, 0.2618], ["O", "8d", 0.0793, 0.512, 0.1949], ["O", "8d", 0.2192, 0.0159, 0.5309]], "relaxed_in": "r²SCAN", "starting_structure": "a calculated one from the Alexandria database"}, "ground_state": {"method": "r²SCAN", "program": "our DFT code", "energy_above_hull_meV_per_atom": 22, "magnetic_order": "none"}, "notes_on_the_results": {"notes": ["The remaining notes are on the crystal's structure and ground state.", "The crystal's relaxation began in space group P2_12_12_1 with 44 atoms in the primitive cell, and ended within 0.03 Å of the higher symmetry of space group Pnma.", "The crystal lies 22 meV per atom above another structure of this formula, one from the Materials Project in space group P2_12_12."]}, "run_times": {"this_property": ["Our DFT code, r²SCAN single point with Bader charges (44 atoms, 72 k-points): 31 s on 16 vCPUs (AMD EPYC)."]}}